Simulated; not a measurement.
{"formula": "SrCaPb2Br8", "space_group": "P2/m", "property": "refractive index and optical absorption", "method": {"name": "r²SCAN with spin–orbit coupling, by independent particles, with the shift that would give HSE06's gap without the coupling, and without excitons, local fields or phonons", "program": "dft", "known_error": "In our tests it missed 15 measured gaps of compounds of Tl, Pb or Bi by 0.4 eV on average, mostly too low, and eight refractive indices were 4% too high."}, "notes": ["Each transition is smeared by 0.1 eV, which limits how well an onset is placed.", "In our tests on five halides of Tl or Pb, HSE06's gap with the coupling was 0.4 to 1.0 eV narrower than the measured one.", "The remaining notes are on the crystal's structure and ground state.", "Without spin–orbit coupling, the gap in r²SCAN+rVV10 of a halide of Tl or Pb is typically about 10% too narrow.", "With spin–orbit coupling a gap in r²SCAN+rVV10 is usually too narrow, so it needn't be nearer the real one than the gap without."], "structure": {"cell": {"a": 6.722, "b": 8.948, "c": 7.049, "beta": 90.24}, "sites": [["Sr", "1a", 0, 0, 0], ["Ca", "1b", 0, 0.5, 0], ["Pb", "2l", 0.5, 0.2554, 0.5], ["Br", "2m", 0.2486, 0, 0.6431], ["Br", "2n", 0.2382, 0.5, 0.6572], ["Br", "4o", 0.247, 0.2611, 0.1444]], "relaxed_in": "r²SCAN+rVV10", "starting_structure": "a calculated one from the Alexandria database"}, "values": {"refractive_index_at_long_wavelengths": 2.0, "electronic_permittivity": 3.98, "refractive_index_at_589_nm": 2.09, "refractive_index_at_589_nm_by_polarisation": {"at 37° from c": 2.05, "at 37° from a": 2.09, "along b": 2.12}, "birefringence_at_long_wavelengths": 0.053, "birefringence_at_589_nm": 0.062, "abbe_number": 14, "onset_of_direct_absorption_at_1_per_μm_eV": 3.62, "onset_above_band_gap_eV": 0.3, "onset_of_direct_absorption_at_10_per_μm_eV": 3.82, "direct_absorption_at_589_nm_per_μm": 0, "efficiency_of_an_ideal_solar_cell_0.5_μm_thick_by_direct_absorption_percent": 0.8}, "ground_state": {"method": "r²SCAN+rVV10", "program": "dft", "energy_above_hull_meV_per_atom": 43, "magnetic_order": "none"}, "notes_on_the_results": {"notes": ["Every transition is moved up by 0.43 eV, which without the coupling would make the least direct gap 3.98 eV, as in HSE06. The coupling narrows r²SCAN's least direct gap by 0.66 eV, to 2.89 eV, which the shift makes 3.32 eV. It narrows r²SCAN's band gap by 0.66 eV, and the same change turns the 3.98 eV in HSE06 into 3.32 eV.", "The polarisations' onsets lie close together: their spread, from where one reaches 1 per μm to where all do, is 0.06 eV.", "Up to 10 eV, the mean ε₂, smoothed by 0.1 eV, has peaks of 3.9 at 4.3 eV, 4.7 at 5.6 eV and 4.4 at 7.0 eV.", "Without the coupling, by the same functional and shift, absorption would reach 1 per μm at 4.35 eV, which is 0.37 eV above its band gap of 3.98 eV; the spread between polarisations would be 0.36 eV; the index at 589 nm would be 2.03; the Abbe number would be 19.2; a film's efficiency would be 0.0%."]}, "run_times": {"this_property": ["r²SCAN single point, 2 runs (12 atoms): 12 s (24 k-points) and 27 s (96 k-points) on 4 vCPUs (Intel Xeon).", "r²SCAN single point with band energies, 2 runs (12 atoms, 24 k-points): 6 s (bands at 39 k-points) and 11 s (bands at 70 k-points) on 16 vCPUs.", "r²SCAN single point with band energies (12 atoms, 24 k-points, bands at 17 k-points): 16 s on 4 vCPUs (Intel Xeon).", "HSE06 single point with band energies (12 atoms, 16 k-points, bands at 5 k-points): 27 s on 16 vCPUs (Intel Xeon).", "r²SCAN+SOC single point with band energies (12 atoms, 24 k-points, with a search for the band edges over many further k-points): 8 s on 16 vCPUs (AMD EPYC).", "r²SCAN+SOC single point with independent-particle optics (12 atoms, 72 k-points, 576-point k-mesh for the optics, 270 bands): 11 min on 16 vCPUs (Intel Xeon).", "r²SCAN single point with independent-particle optics (12 atoms, 72 k-points, 576-point k-mesh for the optics, 135 bands): 91 s on 16 vCPUs (Intel Xeon).", "r²SCAN single point with independent-particle optics (12 atoms, 48 k-points, 24-point k-mesh for the optics, 135 bands, k·p interpolation between the k-points): 2.7 min on 4 vCPUs (Intel Xeon).", "Together these used 3.8 vCPU-hours."]}}